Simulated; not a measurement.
{"formula": "LiCrGe2O6", "space_group": "P2_1/c", "property": "relaxed structure and ground state", "method": {"name": "vdW-DF-cx", "program": "VASP 6.6.1", "in_general": "The crystal is relaxed with density functional theory in VASP, a plane-wave PAW code, using vdW-DF-cx, a nonlocal van der Waals functional, with spin. DFT starts from a learned potential's guess (PET-MAD or PET-OMat) where that lies near the starting structure, and from the starting structure too where the guess goes far. A few collinear magnetic orders are tried wherever a moment survives, and the relaxation keeps the starting symmetry unless such an order lowers it. All this is at 0 K, for perfectly ordered crystals, without zero-point energy, spin–orbit coupling or a Hubbard U. VASP gives the energies, forces and stresses, and our own optimiser moves the atoms and the cell, with the stress corrected for the finite cutoff.", "caveats": ["This functional's exchange is a GGA's, which makes a magnetic insulator's gap far too narrow, or closes it. In our test rev-vdW-DF2 gave NiCl₂ 1.0 eV, where HSE06 gave 4.2."]}, "notes": ["This functional's exchange is a GGA's, which makes a magnetic insulator's gap far too narrow, or closes it. In our test rev-vdW-DF2 gave NiCl₂ 1.0 eV, where HSE06 gave 4.2."], "values": {"volume_Å3_per_atom": 10.81, "density_g_per_cm3": 4.61, "formation_energy_eV_per_atom": -1.898, "band_gap_eV": 1.86, "least_direct_gap_eV": 1.86, "magnetic_order": "antiferromagnetic", "net_spin_moment_μB_per_formula_unit": 0.0, "largest_atomic_spin_moment_μB": 2.3}, "structure": {"cell": {"a": 9.597, "b": 8.689, "c": 5.321, "beta": 103.08}, "sites": [["Li", "4e", 0.2421, 0.0142, 0.4558], ["Cr", "4e", 0.2481, 0.6609, 0.4558], ["Ge", "4e", 0.0546, 0.1578, 0.8303], ["Ge", "4e", 0.4549, 0.1542, 0.2235], ["O", "4e", 0.1142, 0.1829, 0.1696], ["O", "4e", 0.1324, 0.5067, 0.2399], ["O", "4e", 0.136, 0.6671, 0.7364], ["O", "4e", 0.3555, 0.6644, 0.1777], ["O", "4e", 0.3822, 0.2052, 0.4916], ["O", "4e", 0.3875, 0.5302, 0.6652]], "relaxed_in": "vdW-DF-cx", "starting_structure": "a measured one from the Crystallography Open Database", "before_relaxation": {"space_group": "P2_1/c", "cell": {"a": 9.52, "b": 8.719, "c": 5.341, "beta": 103.15}, "sites": [["Li", "4e", 0.2429, 0.0141, 0.4639], ["Cr", "4e", 0.2487, 0.6599, 0.4614], ["Ge", "4e", 0.0542, 0.1584, 0.8246], ["Ge", "4e", 0.4532, 0.1556, 0.2266], ["O", "4e", 0.1129, 0.1891, 0.1577], ["O", "4e", 0.1308, 0.5072, 0.2447], ["O", "4e", 0.1359, 0.6679, 0.7409], ["O", "4e", 0.3573, 0.6675, 0.1841], ["O", "4e", 0.3824, 0.2094, 0.4903], ["O", "4e", 0.3858, 0.5259, 0.6688]]}}, "measured": ["Measured at 295 K: a = 9.520 Å, b = 8.719 Å, c = 5.341 Å and β = 103.15° (Redhammer et al., Acta Crystallographica C, 2008; COD 2016855). The relaxed volume is 0.1% larger. In the measured cell, the relaxed fractional coordinates put every atom within 0.09 Å of its measured place."], "notes_on_the_results": {"notes": ["Relaxed LiCrGe₂O₆: space group P2_1/c, 40 atoms in the primitive cell, 10.81 Å³ per atom, 4.61 g/cm³", "Neighbours: Li has 6 O at 2.04 to 2.34 Å [LiO₆ octahedron, uneven bonds, angles 74 to 115°]. Cr has 6 O at 1.91 to 2.05 Å [CrO₆ octahedron, angles 81 to 100°]. Ge1 and Ge2 have 4 O at 1.73 to 1.79 Å [GeO₄ tetrahedron, angles 100 to 118°]. O1 and O5 have 2 Ge at 1.76 to 1.79 Å (121 to 125° apart) and 1 Li at 2.12 to 2.26 Å. O2 has 1 Ge at 1.73 Å, 1 Cr at 1.94 Å and 1 Li at 2.04 Å. O3 and O4 have 1 Ge at 1.78 to 1.79 Å, 2 Cr at 1.99 to 2.05 Å and 1 Li at 2.08 to 2.10 Å. O6 has 1 Ge at 1.73 Å, 1 Cr at 1.91 Å (Ge–O–Cr 147°) and 1 Li at 2.34 Å. The shortest Li–Ge distance is 2.88 Å, Li–Cr 3.05 Å, Cr–Cr 3.08 Å, Ge–Ge 3.11 Å and Cr–Ge 3.20 Å.", "Formation energy: −1.898 eV per atom, from bcc Li (space group Im-3m), antiferromagnetic bcc Cr (space group Im-3m), Ge (space group Fd-3m) and O₂ molecules.", "Magnetism: antiferromagnetic, with no net moment. Spins are opposed in all of the Cr–Cr pairs at 3.08 Å. The spins form alternating (1 0 −1) layers, 2.5 Å apart. The moments within atomic spheres, whose radii are about 0.4 of each atom's shortest bond and so grow with it, are Cr ±2.30 μB.", "This is the lowest state found from 12 collinear starts. On the structure relaxed from parallel spins, rougher runs with fewer k-points give the states these energies in meV per Cr, by the share of Cr–Cr pairs that are opposed: half at 3.10 Å, none at 5.49 Å and all at 5.61 Å, −4.6; half at 3.10 Å, all at 5.49 Å and all at 5.61 Å, −3.3; half at 3.10 Å, all at 5.49 Å and none at 5.61 Å, −2.5; this order (all at 3.10 Å, all at 5.49 Å and all at 5.61 Å), −1.9; parallel, 0. With each relaxed and with the full k-points, this state lies 4.3 meV per Cr below parallel spins. The order that is lowest in the list ends 1.1 meV per Cr above this one. The list leaves out further states, from −1.7 up.", "Band gap (vdW-DF-cx): 1.86 eV, direct, at Γ. The valence bands are as high at the zone-boundary point k = (0.5, 0, −0.5), to within 0.01 eV. Here k is in the reciprocal axes of the conventional cell."]}, "run_times": {"this_calculation": ["VASP, vdW-DF-cx single point, 19 runs: from 97 s (40 atoms, 12 k-points, light settings) to 2.2 h (80 atoms, 3×3×3 k-mesh, spin-polarised) on 32 vCPUs, summing to 6.6 h.", "The learned potential PET-OMat, finite-difference Hessian to precondition DFT's relaxation, 4 runs: from 19 s (40 atoms) to 34 s (80 atoms) on 4 vCPUs, summing to 1.8 min.", "VASP, vdW-DF-cx relaxation, 5 runs (spin-polarised): from 18 min (40 atoms, 16 k-points, 4 steps) to 92 min (80 atoms, 8 k-points, 4 steps) on 32 vCPUs, summing to 3.9 h.", "VASP, vdW-DF-cx single point with band energies (40 atoms, 54 k-points, bands at 99 k-points, spin-polarised): 43 min on 32 vCPUs (Intel Xeon).", "Together these used 359 vCPU-hours."]}}